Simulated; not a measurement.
{"formula": "SnWO4", "space_group": "P2_1/c", "property": "refractive index and optical absorption", "method": {"name": "r²SCAN by independent particles, moved to HSE06's gap, without excitons, local fields, phonons or spin–orbit coupling", "program": "dft", "known_error": "In our tests on 54 crystals with direct gaps over 1.2 eV, it missed the refractive index measured below the gap by 3% on average, while Abbe numbers were about a quarter too high, and absorption near the edge was often only half the measured."}, "notes": ["If p, d or f levels of W form a band edge, spin–orbit coupling mixes them, which can brighten a weak or forbidden transition, though not one that parity forbids, and can shrink the spread between polarisations.", "The onsets share the error of HSE06's gap. In our tests on 25 oxides of early transition metals to which it gave 2 to 4 eV, HSE06 missed the measured gap, mostly an edge of absorption, by 0.4 eV on average, and was usually too wide.", "Coordinates of k are in the reciprocal axes of the conventional cell.", "The remaining notes are on the crystal's structure and ground state.", "The gap in r²SCAN is typically 20 to 30% too narrow, by our tests."], "values": {"refractive_index_at_long_wavelengths": 2.32, "electronic_permittivity": 5.4, "refractive_index_at_589_nm": 2.46, "refractive_index_at_589_nm_by_polarisation": {"along b": 2.38, "at 25° from a": 2.44, "at 10° from c": 2.55}, "birefringence_at_long_wavelengths": 0.13, "birefringence_at_589_nm": 0.177, "abbe_number": 12, "onset_of_direct_absorption_at_1_per_μm_eV": 3.2, "onset_above_band_gap_eV": 0.07, "onset_of_direct_absorption_at_10_per_μm_eV": 3.47, "direct_absorption_at_589_nm_per_μm": 0, "efficiency_of_an_ideal_solar_cell_0.5_μm_thick_by_direct_absorption_percent": 2.7}, "structure": {"cell": {"a": 5.467, "b": 4.932, "c": 13.456, "beta": 104.78}, "sites": [["Sn", "4e", 0.1793, 0.2396, 0.1568], ["W", "4e", 0.3775, 0.2427, 0.9253], ["O", "4e", 0.0769, 0.1072, 0.371], ["O", "4e", 0.2753, 0.5471, 0.4927], ["O", "4e", 0.4032, 0.0558, 0.5701], ["O", "4e", 0.4225, 0.0958, 0.8082]], "relaxed_in": "r²SCAN", "starting_structure": "a guess, made by putting other elements into another crystal's structure, and relaxing or resizing it with learned potentials"}, "ground_state": {"method": "r²SCAN", "program": "dft", "energy_above_hull_meV_per_atom": 26, "magnetic_order": "none"}, "notes_on_the_results": {"notes": ["Every transition is moved up by 0.70 eV, which makes the least direct gap 3.17 eV, as in HSE06. The band gap in HSE06 is 3.14 eV, and without phonons nothing is absorbed between the two.", "The transition across r²SCAN's least direct gap, at a point near k = (0.5, 0.11, 0), is weak: its Kane energy 2|p|²/m is 0.21 eV, as a mean over polarisations. The first transition at that point whose mean Kane energy is 1 eV or more lies 1.02 eV higher.", "Some polarisation reaches 1 per μm at 3.17 eV, and at 3.33 eV all of them do, a spread of 0.17 eV. The first polarisation lies along b and the last at 26° from a, 90° apart.", "Up to 10 eV, the mean ε₂, smoothed, has peaks of 6.2 at 4.3 eV and 8.4 at 6.5 eV.", "Sunlight (AM1.5G) offers 1.2 mA/cm² above the band gap of 3.14 eV, of which a film 500 nm thick on a mirror, with no reflection at its front, absorbs 1.0. With only the radiative loss of a perfect absorber with that gap, a film's efficiency would be 2.7%.", "The remaining notes are on the crystal's structure and ground state.", "Another structure of this formula, a measured one (COD 9007595) in space group Pnna, lies 24 meV per atom below the crystal."]}, "run_times": {"this_property": ["HSE06 single point with band energies (24 atoms, 36 k-points, bands at 7 k-points): 60 s on 16 vCPUs (AMD EPYC).", "r²SCAN single point with independent-particle optics, 2 runs (24 atoms, 50 k-points): 39 s (1 k-point for the optics, 55 empty bands) and 15 min (94 empty bands) on 4 vCPUs (AMD EPYC).", "Together these used 78 vCPU-minutes."]}}